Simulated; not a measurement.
{"formula": "Hg2UCl5", "space_group": "I4/mmm", "property": "magnetic ground state among collinear orders", "method": {"name": "r²SCAN+rVV10", "program": "dft", "known_error": "On compounds of Ce, Yb and the actinides in our tests, it told rightly whether a magnet has a net moment or is an antiferromagnet in 29 of 41, and gave moments to 30 of 43 that have no magnetic order. Its competing phases and elements may have used any of our builds. Put on one zero, their energies agreed within 0.13 meV per atom in nine of ten, but about one magnetic run in fifty ended in another state."}, "notes": ["The moments are spins alone, and a site's is that within a sphere whose radius is about 0.4 of its atom's shortest bond.", "A label such as Cl2 counts that element's sites, in the structure's order.", "The values with spin–orbit coupling rest on a further run, with no atom moved and the spins started along c. All the others leave it out. A small change in an actinide's spin doesn't show that the coupling matters little.", "The polarisation is averaged over about 0.1 eV.", "A partly filled 5f shell has several states in r²SCAN, and a calculation can end in one that is up to 0.1 eV per atom above the lowest, with another gap and another ranking of the magnetic orders. In our tests against measurement, r²SCAN bound uranium's fluorides and chlorides too strongly, by 0.06 to 0.24 eV per atom, and most at its highest valences.", "The moments on uranium are the spins alone, without the orbital moment, which opposes the spin and is usually as large or larger. The real moments on uranium, and their order, may be quite different, or they may vanish.", "r²SCAN+rVV10 can give a metal moments that are too large, or that the real one lacks, and can choose the wrong order."], "caution": "Some of these results are doubtful; see the notes after them.", "values": {"magnetic_order": "ferromagnetic", "kind_of_order_is_decided_in_this_method": false, "net_moment_μB_per_formula_unit": 1.6, "magnetisation_T": 0.075, "site_moments_μB": {"U": 1.57, "Cl2": -0.04}, "spin_polarisation_at_fermi_level_percent": 79, "with_spin_orbit": {"sizes_of_spin_moments_μB": {"U": 1.44}, "net_spin_moment_μB_per_formula_unit": 1.5}, "without_it_on_the_same_k_points": {"sizes_of_spin_moments_μB": {"U": 1.61}, "net_spin_moment_μB_per_formula_unit": 1.67}, "list_of_orders": [{"order": "parallel spins", "energy_meV_per_magnetic_atom": 0}, {"order": "spins opposed in none of the U–U pairs at 5.47 Å and all at 7.28 Å", "energy_meV_per_magnetic_atom": 1.2}, {"order": "spins opposed in none of the U–U pairs at 5.47 Å and half at 7.28 Å", "energy_meV_per_magnetic_atom": 2.4}, {"order": "spins opposed in half of the U–U pairs at 5.47 Å and 1/4 at 7.28 Å", "energy_meV_per_magnetic_atom": 23}, {"order": "spins opposed in all of the U–U pairs at 5.47 Å and half at 7.28 Å", "energy_meV_per_magnetic_atom": 76}]}, "structure": {"cell": {"a": 9.548, "c": 5.47}, "sites": [["Hg", "4d", 0, 0.5, 0.25], ["U", "2a", 0, 0, 0], ["Cl", "2b", 0, 0, 0.5], ["Cl", "8h", 0.1865, 0.1865, 0]], "relaxed_in": "r²SCAN+rVV10", "starting_structure": "a calculated one from the Alexandria database"}, "ground_state": {"method": "r²SCAN+rVV10", "program": "dft", "energy_above_hull_meV_per_atom": 88}, "notes_on_the_results": {"notes": ["By their coarse meshes of k-points, the list's energies can be several meV off.", "The magnetic order is undecided, since the lowest states are too close to rank with confidence. One of them has opposed spins and no net moment, and the values are for another. The pairs that Cl bridges at over 140° are U–Cl–U at 5.47 Å (180°).", "This is the lowest state found from ten collinear starts. The list's distances and energies, per U, are from rougher runs with fewer k-points, on the structure relaxed from parallel spins. With the full k-points, and relaxed only where that promised a gain, the best other state (spins opposed in none of the pairs at 5.47 Å and half at 7.28 Å) lies 0.9 meV per U higher. The list leaves out the state without moments, which lies at +903.", "r²SCAN puts the filled 5f levels of uranium too high and the empty ones too low, which can close a gap, and then makes its magnetic order and spin polarisation unreliable. Such salts are usually insulators, so the real crystal may well have a gap."]}}